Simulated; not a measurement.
{"formula": "Y6Au2Se3S", "space_group": "C2/m", "property": "Bader charges", "method": {"name": "r²SCAN, with Bader's analysis of the density", "program": "our DFT code", "known_error": "In our tests on over 100 crystals, our DFT code's and VASP's mean charges of an element differed by 0.01 e in the median, and by about 0.3 e at most, in perchlorates, where our DFT code's match a calculation with all the electrons."}, "notes": ["A Bader charge is not an oxidation state: in a salt it's usually smaller, and in an alloy it also counts how the atoms share the space.", "Our own script averages the atoms' charges, and gives any maximum of the density on a bond between two like atoms of a non-metal or metalloid to those atoms.", "Electrons between the atoms, as in an electride, count as an atom's unless the density has a maximum there.", "The values leave out spin–orbit coupling."], "structure": {"cell": {"a": 18.295, "b": 3.986, "c": 8.389, "beta": 107.81}, "sites": [["Y", "4i", 0.1606, 0, 0.1014], ["Y", "4i", 0.1671, 0, 0.6079], ["Y", "4i", 0.4921, 0, 0.2556], ["Au", "4i", 0.3229, 0, 0.1365], ["Se", "2a", 0, 0, 0], ["Se", "4i", 0.3402, 0, 0.6472], ["S", "2c", 0, 0, 0.5]], "relaxed_in": "r²SCAN", "starting_structure": "a calculated one from the Alexandria database"}, "values": {"mean_charges_e": {"Y": 1.77, "Au": -2.13, "Se": -1.56, "S": -1.67}, "mean_basin_volumes_Å3": {"Y": 15.9, "Au": 35.4, "Se": 31.9, "S": 29.4}}, "ground_state": {"method": "r²SCAN", "program": "our DFT code", "energy_above_hull_meV_per_atom": 32, "magnetic_order": "none"}, "run_times": {"this_property": ["Our DFT code, r²SCAN single point with Bader charges (12 atoms, 405 k-points): 25 s on 16 vCPUs (AMD EPYC)."]}}